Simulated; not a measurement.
{"formula": "NdAu2Ge2", "space_group": "I4/mmm", "property": "Bader charges", "method": {"name": "r²SCAN, with Bader's analysis of the density", "program": "our DFT code", "known_error": "In our tests on ten compounds of lanthanides with 4f in the core, our DFT code's charge on the lanthanide was 0.03 to 0.08 e higher than VASP's, and no other element's differed by more."}, "notes": ["A Bader charge is not an oxidation state: in a salt it's usually smaller, and in an alloy it also counts how the atoms share the space.", "Our own script averages the atoms' charges, and gives any maximum of the density on a bond between two like atoms of a non-metal or metalloid to those atoms.", "Electrons between the atoms, as in an electride, count as an atom's unless the density has a maximum there.", "The values leave out spin–orbit coupling.", "The remaining notes are on the crystal's structure and ground state.", "Nd is calculated as trivalent, with its 4f electrons held in the core, so their moment and levels are left out. Its PAW file is pslibrary's, regenerated with an added f projector that was set by agreement with VASP.", "The ground state's values with spin–orbit coupling are our DFT code's without it, plus the changes that VASP finds in r²SCAN, since our DFT code can't add it with our PAW files that hold 4f electrons in the core."], "structure": {"cell": {"a": 4.401, "c": 10.515}, "sites": [["Nd", "2a", 0, 0, 0], ["Au", "4d", 0, 0.5, 0.25], ["Ge", "4e", 0, 0, 0.3841]], "relaxed_in": "r²SCAN", "starting_structure": "a calculated one from the Materials Project"}, "values": {"mean_charges_e": {"Nd": 1.63, "Au": -0.7, "Ge": -0.11}, "mean_basin_volumes_Å3": {"Nd": 20.8, "Au": 22.3, "Ge": 18.2}}, "ground_state": {"method": "r²SCAN", "program": "our DFT code", "energy_above_hull_meV_per_atom": 10, "magnetic_order_without_4f_moments": "none"}, "run_times": {"this_property": ["Our DFT code, r²SCAN single point with Bader charges (5 atoms, 864 k-points): 17 s on 4 vCPUs (AMD EPYC)."]}}